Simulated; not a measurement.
{"formula": "La2Au5Al8Si2", "space_group": "Cmmm", "property": "surface energy and work function", "of": {"face": "(0 1 0)", "terminations": ["La, with Si at 1.19 Å beneath it as cut", "Au, with 2 Al at 1.46 Å, Au at 2.94 Å, 2 Al at 4.41 Å, Au at 5.90 Å and 2 Al at 7.40 Å beneath it as cut"]}, "method": {"name": "r²SCAN on a slab", "program": "dft", "known_error": "In our r²SCAN tests, work functions were 0.2 eV too low on average and up to 0.7 (37 faces of 16 crystals), and five elements' mean surface energies within 21% of measurement; compounds' are untested."}, "notes": ["The surface stress is rough: in our test on one face of a metal, it went from 0.8 to 1.9 N/m with the mesh and the thickness.", "The cut breaks 21.7 La–Al (3.49 to 3.50 Å), 21.7 La–Au (3.30 Å) and 5.4 Au–Si (2.49 Å) bonds per nm², for the two new faces together.", "The slab's two sides differ, so its energy and stress are their means, and any pair of numbers is in the order of the terminations.", "The slab is bare and stoichiometric. A learned potential (PET-OMat) chose its cut and starting positions, from which r²SCAN relaxed it, with its middle held. A reconstruction may have been missed, and no other thickness was tried.", "The values leave out spin–orbit coupling."], "values": {"mean_surface_energy_J_per_m2": 1.4, "work_function_eV": [2.12, 4.24], "mean_tensile_surface_stress_averaged_over_directions_N_per_m": 0.7, "outer_atoms_move_out_from_slab_middle_A": [{"La": -0.24}, {"Au": -0.15}]}, "structure": {"cell": {"a": 4.279, "b": 35.944, "c": 4.311}, "sites": [["La", "4i", 0, 0.2004, 0], ["Au", "2c", 0.5, 0, 0.5], ["Au", "4i", 0, 0.0824, 0], ["Au", "4j", 0, 0.3357, 0.5], ["Al", "4i", 0, 0.3763, 0], ["Al", "4i", 0, 0.4587, 0], ["Al", "4j", 0, 0.0418, 0.5], ["Al", "4j", 0, 0.1236, 0.5], ["Si", "4j", 0, 0.2665, 0.5]], "relaxed_in": "r²SCAN", "starting_structure": "a guess, made by putting other elements into another crystal's structure, and relaxing or resizing it with learned potentials", "slab": {"atoms": 17, "thickness_A": 18.0, "surface_cell": {"a": 4.28, "b": 4.31, "gamma": 90.0}}}, "ground_state": {"method": "r²SCAN", "program": "dft", "energy_above_hull_meV_per_atom": 1, "magnetic_order": "none"}, "run_times": {"this_property": ["The learned potential PET-OMat, first guess at the structure, which DFT may not use (17 atoms): 13 s on 4 vCPUs (AMD EPYC).", "The learned potential PET-OMat, screening and relaxations of candidate slabs, 5 runs: from 43 s (at most 112 atoms, 1 face) to 5.5 min (at most 112 atoms, 14 faces) on 16 vCPUs, summing to 11 min.", "r²SCAN relaxation in a fixed cell, 3 runs (cell with vacuum): from 17 s (17 atoms, 81 k-points, 5 steps) to 97 s (68 atoms, 18 k-points, 6 steps) on 16 vCPUs, summing to 3.4 min.", "r²SCAN single point, 6 runs: from 16 s (17 atoms, 676 k-points) to 97 s (68 atoms, 39 k-points, cell with vacuum) on 16 vCPUs, summing to 4.6 min.", "Together these used 5.0 vCPU-hours.", "These runs were for 3 cuts of its faces together."]}}